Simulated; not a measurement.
{"film": "amorphous In–Ga–Zn oxide (In:Ga:Zn = 1:3:2)", "defect": "two H in an oxygen vacancy", "method": "Plane-wave PAW DFT in VASP 6.6.1, with the potentials In_d, Ga_d_GW, Zn, O and H, at 450 eV, in a periodic amorphous cell of about 72 metal atoms, made self-consistent at the one k-point (¼, ¼, ¼). Each run begins with a rough one in PBEsol, which in a charged cell gives a BRMIX warning, as it starts from neutral atoms. Every run is a single point at a structure that r²SCAN relaxed in our DFT code, in a cell that a learned potential had quenched. A defect's structure is a minimum from a search about one site. It needn't be the lowest there, nor its charge the stable one. The cell has one defect for about 100 O, and a uniform background cancels any charge. Its O are matched to the perfect film's by the least movement, which also names any vacant site, and a distance from the defect is from the nearest of that site and its H. r²SCAN and LAK are meta-GGAs, and HSE06 is a screened hybrid. A hyperfine coupling, as ESR or ENDOR sees it, is between the cell's one unpaired electron and a nucleus, with the atoms at rest, scalar relativity and no spin–orbit coupling. It has an isotropic (Fermi contact) part and a dipolar one, and its principal values include both. The core's polarisation is included for O, and left out for the metals. The nuclear g-factors are 5.586 for ¹H, −0.758 for ¹⁷O, 1.231 for ¹¹⁵In, 1.344 for ⁶⁹Ga and 0.350 for ⁶⁷Zn, from PySCF's table. An atom's spin is that within its own sphere, so the atoms' spins add up to less than one, and H's small sphere holds only about 37% of a neutral H atom's. The spread is the share of the atoms over which the spin lies, by the participation ratio of their spins' sizes. The pattern's standard deviation is that in field of all the ESR lines together, resolved splittings included, from the couplings of all the cell's In, Ga and H, taken as those isotopes, over all directions, at a g of 2 and in a much greater field. It isn't one line's width, and where one nucleus gives most of it, ESR may see separate lines. In, Ga and Zn count as bonded to O within 2.65, 2.35 and 2.5 Å, and to H within 2.45, 2.2 and 2.25, and H to O within 1.3.", "film's_making": "The film is modelled by 8 cubic, periodic and stoichiometric cells of 168 atoms, with no surface and no hydrogen of their own. A learned potential cooled each from a melt, at 10 K/ps from 1,900 to 700 K, at no pressure. r²SCAN relaxed the cells to zero pressure, though a cube keeps a shear stress of about 1 GPa, and aged them: it put a vacancy (neutral, and +2) or a proton at each O, or a hydride beside each metal atom, relaxed, undid that and relaxed again, and kept any form that was over 0.04 eV lower with no O–O or metal–metal bond. A wider search can still find lower ones. A sputtered or ALD film isn't made so, and its structure may differ.", "known_errors": "Such a form is almost never the stable one, and many sites have none. Of about 2,100, 99% lay over the mean of the two neighbouring charges in HSE06, and a neutral H atom by 1.7 to 3.2 eV. In eight small radicals in r²SCAN, each element's largest principal values were on average within 3% of those of PySCF with all electrons. In another, whose spin lies in a p orbital of O, r²SCAN's isotropic part there was 50% too large, and HSE06's 4%. At a Zn with spin in its d shell, the core's term that is left out can exceed the isotropic coupling. In six defects' cells in r²SCAN, four k-points moved the largest isotropic coupling by at most 3%, though in three the gap closed, so a larger cell, which wasn't tried, might not hold the electron so. LAK's and HSE06's values are at r²SCAN's structure, and would differ at their own. No second code has repeated a film.", "lab_check": "Against the largest principal values at ten nuclei, of interstitial Zn in ZnSe, H in CaF₂, muonium in MgO and the radicals ZnH, GaO and InO, HSE06's median miss was 5%, with eight within 30%, which passes our bars of 15% and three quarters. r²SCAN's was 5%, and LAK's 6%. But the only Ga and In among them, in GaO and InO, were 46 and 68% too small in HSE06, 30 and 44% in r²SCAN, and 10 and 12% in LAK. We found no measured coupling of a vacancy, or in a film.", "series": "Hyperfine couplings: pairs of H in oxygen vacancies in amorphous In–Ga–Zn oxide (In:Ga:Zn = 1:3:2)", "cell": {"name": "cell 6, site 122", "atoms_with_no_defect": "In12 Ga36 Zn24 O96", "side_Å": 12.77, "film's_density_g/cm³": 5.48}, "charge": "+1", "hydrogen_is": "one H on metal and a hydroxyl", "metals_about_the_vacant_site_in_the_perfect_film": "Ga2Zn2", "atoms_within_4_Å_of_the_defect_or_described_below,_by_their_numbers_in_this_cell,_xyz_in_Å": "the vacant site: -0.05 1.74 -1.32; H 167: 0.00 0.00 0.00; H 168: 0.10 2.16 -1.33; O 135: 0.29 -0.69 0.64; Ga 34: 1.58 2.72 -1.08; Zn 50: -1.40 1.70 -0.34; Ga 21: -0.18 -0.42 -2.02; Ga 44: -0.54 -0.02 2.28; O 84: -0.58 0.70 -3.44; O 83: -2.01 0.58 1.20; Zn 60: -1.21 2.61 -3.41; In 5: 2.39 -0.93 0.11; O 120: -1.57 -1.47 -1.50; O 81: -1.17 3.30 0.68; O 137: 1.48 -1.23 -1.89; O 108: 1.84 4.01 -2.40; O 115: 2.68 1.25 -0.80; Zn 64: -1.09 -2.51 0.68; Zn 69: -2.88 -0.60 -0.25; O 160: -2.99 1.43 -1.33; O 112: 1.79 3.96 0.29; O 88: 0.45 1.53 2.58; O 94: -2.01 4.10 -2.37; Ga 13: -1.77 4.56 -0.50; O 123: -0.86 -1.88 2.53; Zn 54: 0.32 3.39 1.84; O 130: 2.75 -0.37 2.06; O 142: 0.17 3.04 -4.72; Ga 42: 1.25 4.38 -4.11; O 122: 2.12 -3.07 0.19; Ga 24: 0.55 0.48 -4.86; O 105: -0.64 5.88 -0.99; Zn 66: -3.41 0.90 -3.15; Zn 48: 2.20 5.49 -1.10; O 166: -3.10 -2.28 0.91; O 136: -0.72 -3.85 -0.60; In 0: -1.73 -3.38 -2.54", "about_this_form": ["In r²SCAN this form's highest filled level lies over the conduction edge or within 0.3 eV of it, so in a larger cell the band may take its electrons."], "electrons": "one more than O²⁻, OH⁻, H⁻ and H₂ need", "energy_over_the_mean_of_the_two_neighbouring_charges'_forms_in_HSE06_in_dft,_which_is_positive_if_this_form_is_never_the_stable_one_eV": 1.38, "spin's_spread": {"r²SCAN": 0.059, "LAK": 0.055, "HSE06": 0.05}, "atom_with_the_most_spin_in_its_sphere": {"r²SCAN": "Ga 21", "LAK": "Ga 21", "HSE06": "Ga 21"}, "nuclei,_which_are_any_H_and_the_atoms_with_the_most_spin_or_contact_density": [{"nucleus": "¹H of atom 167", "neighbours_(and_how_many_O_each_metal_has)": "nearest O at 0.990 and 2.41 Å; its O has Ga at 1.96 Å (5 O), In at 2.18 Å (6 O), Zn at 2.29 Å (5 O)", "spin_in_s,_p_and_d": {"r²SCAN": "-0.003 0.016 0.000", "LAK": "-0.004 0.020 0.000", "HSE06": "-0.004 0.017 0.000"}, "isotropic_coupling_MHz": {"r²SCAN": -15.4, "LAK": -22.7, "HSE06": -22.1}, "principal_values_MHz": {"r²SCAN": [29.0, -35.0, -40.0], "LAK": [26.2, -44.4, -50.0], "HSE06": [24.6, -42.9, -48.0]}}, {"nucleus": "¹H of atom 168", "neighbours_(and_how_many_O_each_metal_has)": "Ga at 1.60 Å (3 O), Zn at 1.85 Å (3 O); nearest O at 2.64 and 2.65 Å", "spin_in_s,_p_and_d": {"r²SCAN": "0.011 0.003 0.000", "LAK": "0.009 0.004 0.000", "HSE06": "0.010 0.004 0.000"}, "isotropic_coupling_MHz": {"r²SCAN": 45.5, "LAK": 37.8, "HSE06": 39.7}, "principal_values_MHz": {"r²SCAN": [37.4, 38.5, 60.5], "LAK": [29.2, 30.1, 54.1], "HSE06": [30.7, 32.1, 56.3]}}, {"nucleus": "⁶⁹Ga of atom 21", "neighbours": "O at 1.82, 1.85 and 1.86 Å; nearest metal Zn at 2.97 Å", "from_the_defect_Å": 2.07, "in_the_perfect_film": "O at 1.87, 1.88, 1.99, 2.01 and 2.01 Å; nearest metal In at 3.05 Å", "moved_from_there_Å": 0.42, "spin_in_s,_p_and_d": {"r²SCAN": "0.064 0.076 0.016", "LAK": "0.066 0.081 0.016", "HSE06": "0.068 0.083 0.018"}, "isotropic_coupling_MHz": {"r²SCAN": 1250, "LAK": 1280, "HSE06": 1311}, "principal_values_MHz": {"r²SCAN": [1196, 1197, 1359], "LAK": [1219, 1220, 1401], "HSE06": [1251, 1252, 1428]}}, {"nucleus": "⁶⁷Zn of atom 50", "neighbours": "O at 1.90, 1.91 and 2.00 Å; H at 1.85 Å; nearest metal Zn at 2.74 Å", "from_the_defect_Å": 1.66, "in_the_perfect_film": "O at 1.89, 1.90, 1.95 and 1.98 Å; nearest metal Ga at 2.78 Å", "moved_from_there_Å": 0.39, "spin_in_s,_p_and_d": {"r²SCAN": "0.029 0.030 0.011", "LAK": "0.029 0.032 0.011", "HSE06": "0.032 0.033 0.011"}, "isotropic_coupling_MHz": {"r²SCAN": 136, "LAK": 131, "HSE06": 144}, "principal_values_MHz": {"r²SCAN": [129, 131, 150], "LAK": [122, 124, 145], "HSE06": [136, 137, 158]}}, {"nucleus": "¹⁷O of atom 135", "neighbours_(and_how_many_O_each_metal_has)": "Ga at 1.96 Å (5 O), In at 2.18 Å (6 O), Zn at 2.29 Å (5 O); H at 0.990 Å", "from_the_defect_Å": 0.99, "in_the_perfect_film": "Ga at 1.93 Å (5 O), Ga at 2.01 Å (5 O), Zn at 2.16 Å (5 O), In at 2.16 Å (6 O)", "moved_from_there_Å": 0.39, "spin_in_s,_p_and_d": {"r²SCAN": "0.007 0.062 0.000", "LAK": "0.007 0.068 0.000", "HSE06": "0.007 0.064 0.000"}, "isotropic_coupling_MHz": {"r²SCAN": -63.3, "LAK": -65.5, "HSE06": -66.9}, "principal_values_MHz": {"r²SCAN": [-49.8, -50.1, -89.8], "LAK": [-51.5, -52.0, -93.1], "HSE06": [-52.5, -52.9, -95.2]}}, {"nucleus": "⁶⁹Ga of atom 34", "neighbours": "O at 1.86, 1.86 and 1.87 Å; H at 1.60 Å; nearest metal Zn at 2.84 Å", "from_the_defect_Å": 1.6, "in_the_perfect_film": "O at 1.84, 1.85, 1.87 and 1.87 Å; nearest metal Zn at 2.91 Å", "moved_from_there_Å": 0.13, "spin_in_s,_p_and_d": {"r²SCAN": "0.025 0.025 0.003", "LAK": "0.025 0.025 0.003", "HSE06": "0.025 0.026 0.004"}, "isotropic_coupling_MHz": {"r²SCAN": 491, "LAK": 492, "HSE06": 488}, "principal_values_MHz": {"r²SCAN": [474, 475, 524], "LAK": [474, 475, 526], "HSE06": [470, 472, 522]}}, {"nucleus": "¹⁷O of atom 120", "neighbours_(and_how_many_O_each_metal_has)": "Ga at 1.82 Å (3 O), Zn at 2.01 Å (5 O), In at 2.18 Å (6 O), Zn at 2.47 Å (5 O)", "from_the_defect_Å": 2.62, "in_the_perfect_film": "Ga at 1.87 Å (5 O), Zn at 2.00 Å (5 O), In at 2.23 Å (6 O), Zn at 2.38 Å (5 O)", "moved_from_there_Å": 0.17, "spin_in_s,_p_and_d": {"r²SCAN": "0.007 0.045 0.000", "LAK": "0.006 0.047 0.000", "HSE06": "0.007 0.046 0.000"}, "isotropic_coupling_MHz": {"r²SCAN": -62.4, "LAK": -61.0, "HSE06": -63.9}, "principal_values_MHz": {"r²SCAN": [-53.2, -53.3, -80.7], "LAK": [-51.8, -52.0, -79.3], "HSE06": [-54.1, -54.4, -83.4]}}, {"nucleus": "¹¹⁵In of atom 0", "neighbours": "O at 2.18, 2.19, 2.20, 2.21, 2.24 and 2.31 Å; nearest metal In at 3.27 Å", "from_the_defect_Å": 4.57, "in_the_perfect_film": "O at 2.17, 2.21, 2.23, 2.24, 2.24 and 2.32 Å; nearest metal In at 3.32 Å", "moved_from_there_Å": 0.13, "spin_in_s,_p_and_d": {"r²SCAN": "0.010 0.002 0.001", "LAK": "0.009 0.003 0.001", "HSE06": "0.009 0.003 0.001"}, "isotropic_coupling_MHz": {"r²SCAN": 310, "LAK": 245, "HSE06": 250}, "principal_values_MHz": {"r²SCAN": [307, 307, 317], "LAK": [241, 242, 252], "HSE06": [246, 246, 257]}}], "ESR_pattern's_standard_deviation_mT": {"whole": {"r²SCAN": 63.1, "LAK": 60.6, "HSE06": 61.8}, "without_the_nucleus_that_adds_most": {"r²SCAN": 38.4, "LAK": 32.5, "HSE06": 32.6}}, "run_times": ["r²SCAN single point with spin, and hyperfine couplings, in VASP (169 atoms): 2,633 s on 16 vCPUs (Intel Xeon).", "LAK single point with spin, and hyperfine couplings, in VASP (169 atoms): 1,485 s on 16 vCPUs (Intel Xeon).", "HSE06 single point with spin, and hyperfine couplings, in VASP (169 atoms): 3,499 s on 32 vCPUs (Intel Xeon)."]}